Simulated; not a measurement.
{"formula": "Cs3YU2Te6", "space_group": "C2/m", "property": "magnetic ground state among collinear orders", "method": {"name": "r²SCAN+rVV10", "program": "dft", "known_error": "On compounds of Ce, Yb and the actinides in our tests, it told rightly whether a magnet has a net moment or is an antiferromagnet in 29 of 41, and gave moments to 30 of 43 that have no magnetic order. Its competing phases and elements may have used any of our builds. Put on one zero, their energies agreed within 0.13 meV per atom in nine of ten, but about one magnetic run in fifty ended in another state."}, "notes": ["The moments are spins alone, and a site's is that within a sphere whose radius is about 0.4 of its atom's shortest bond.", "A label such as Te1 counts that element's sites, in the structure's order.", "The values with spin–orbit coupling rest on a further run, with no atom moved and the spins started along c. All the others leave it out. A small change in an actinide's spin doesn't show that the coupling matters little.", "A partly filled 5f shell has several states in r²SCAN, and a calculation can end in one that is up to 0.1 eV per atom above the lowest, with another gap and another ranking of the magnetic orders.", "The moments on uranium are the spins alone, without the orbital moment, which opposes the spin and is usually as large or larger. The real moments on uranium, and their order, may be quite different, or they may vanish.", "With spin–orbit coupling a gap in r²SCAN+rVV10 is usually too narrow, so it needn't be nearer the real one than the gap without."], "caution": "Some of these results are doubtful; see the notes after them.", "structure": {"cell": {"a": 7.962, "b": 13.788, "c": 9.26, "beta": 106.66}, "sites": [["Cs", "2a", 0, 0, 0], ["Cs", "4g", 0, 0.331, 0], ["Y", "2d", 0, 0.5, 0.5], ["U", "4h", 0, 0.1664, 0.5], ["Te", "4i", 0.2393, 0, 0.6958], ["Te", "8j", 0.2279, 0.3369, 0.6945]], "relaxed_in": "r²SCAN+rVV10", "starting_structure": "a calculated one from the Alexandria database"}, "values": {"magnetic_order": "ferromagnetic", "kind_of_order_is_decided_in_this_method": false, "net_moment_μB_per_formula_unit": 6.0, "magnetisation_T": 0.14, "site_moments_μB": {"U": 2.83, "Te1": -0.03, "Te2": -0.03}, "with_spin_orbit": {"sizes_of_spin_moments_μB": {"U": 2.65}, "net_spin_moment_μB_per_formula_unit": 5.78}, "without_it_on_the_same_k_points": {"sizes_of_spin_moments_μB": {"U": 2.83}, "net_spin_moment_μB_per_formula_unit": 6.0}, "list_of_orders": [{"order": "spins opposed in none of the U–U pairs at 4.60 Å and all at 9.26 Å", "energy_meV_per_magnetic_atom": -48}, {"order": "spins opposed in 1/3 of the U–U pairs at 4.60 Å and all at 9.26 Å", "energy_meV_per_magnetic_atom": -44}, {"order": "spins opposed in 1/3 of the U–U pairs at 4.60 Å and none at 9.26 Å", "energy_meV_per_magnetic_atom": -44}, {"order": "spins opposed in 2/3 of the U–U pairs at 4.60 Å and none at 9.26 Å", "energy_meV_per_magnetic_atom": -42}, {"order": "spins opposed in all of the U–U pairs at 4.60 Å and all at 9.26 Å", "energy_meV_per_magnetic_atom": -40}, {"order": "parallel spins", "energy_meV_per_magnetic_atom": 0}]}, "ground_state": {"method": "r²SCAN+rVV10", "program": "dft", "energy_above_hull_meV_per_atom": 0}, "notes_on_the_results": {"notes": ["By their coarse meshes of k-points, the list's energies can be several meV off.", "The magnetic order is undecided, since the lowest states are too close to rank with confidence. One of them has opposed spins and no net moment, and the values are for another.", "This is the lowest state found from 13 collinear starts. The list's distances and energies, per U, are from rougher runs with fewer k-points, on the structure relaxed from parallel spins. With the full k-points, and relaxed only where that promised a gain, the best other state lies 0.2 meV per U higher. The gap depends on the order: in r²SCAN+rVV10 and on the same k-points, another state, with opposed spins and no net moment, has a gap that is 0.08 eV wider. The list leaves out further states, from −42 up.", "The rougher runs and the final ones disagree by far more than their k-points explain, so they probably reached different fillings of the orbitals. So the differences from parallel spins in the list aren't couplings of the spins, and the order is in doubt.", "In r²SCAN+rVV10, a gap as narrow as this crystal's is often half the real one, or less."]}}